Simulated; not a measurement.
{"formula": "C22H18Ag4N4O8", "space_group": "P-1", "property": "spin–orbit splittings at the band edges", "method": {"name": "r²SCAN with spin–orbit coupling", "program": "dft", "known_error": "In our tests on 11 semiconductors with no atom heavier than tellurium, r²SCAN's split-off energies were typically 5% under the measured ones (in Carrier and Wei, arXiv:cond-mat/0403409), while its gaps are usually too narrow, and its spin splittings have had only one test against measurement (Sakano et al., arXiv:1205.3005)."}, "notes": ["The bands, and so the gap, were made self-consistent with spin–orbit coupling, with no atom moved.", "The crystal has an inversion, which with time reversal keeps every level twofold, so no band's spins are split.", "Coordinates of k are in the reciprocal axes of the conventional cell.", "The remaining notes are on the crystal's structure and ground state.", "r²SCAN+rVV10 puts Cu's and Ag's filled d levels too high, so such a compound's gap is typically 0.6 to 1.1 eV too narrow, and can close."], "structure": {"cell": {"a": 6.262, "b": 9.057, "c": 10.634, "alpha": 64.05, "beta": 81.54, "gamma": 83.21}, "sites": [["Ag", "2i", 0.1539, 0.133, 0.2656], ["Ag", "2i", 0.2861, 0.0095, 0.6351], ["C", "2i", 0.1874, 0.7561, 0.5206], ["C", "2i", 0.2075, 0.4034, 0.9232], ["C", "2i", 0.2279, 0.2321, 0.9368], ["C", "2i", 0.2416, 0.9515, 0.0718], ["C", "2i", 0.2576, 0.2018, 0.8174], ["C", "2i", 0.2739, 0.9218, 0.9525], ["C", "2i", 0.2998, 0.7542, 0.9579], ["C", "2i", 0.3129, 0.5412, 0.4359], ["C", "2i", 0.3563, 0.6279, 0.5092], ["C", "2i", 0.3785, 0.3262, 0.3493], ["C", "2i", 0.4518, 0.4136, 0.4261], ["O", "2i", 0.0861, 0.8378, 0.4151], ["O", "2i", 0.1588, 0.7664, 0.6368], ["O", "2i", 0.2959, 0.4111, 0.2382], ["O", "2i", 0.3934, 0.1687, 0.4047], ["N", "2i", 0.2183, 0.1039, 0.0644], ["N", "2i", 0.2797, 0.0504, 0.8249], ["H", "2i", 0.0777, 0.4752, 0.8593], ["H", "2i", 0.175, 0.7393, 0.9028], ["H", "2i", 0.1782, 0.4041, 0.0266], ["H", "2i", 0.1637, 0.5724, 0.3869], ["H", "2i", 0.2318, 0.8513, 0.1768], ["H", "2i", 0.2627, 0.3033, 0.7132], ["H", "2i", 0.2906, 0.6579, 0.0652], ["H", "2i", 0.3564, 0.4653, 0.8695], ["H", "2i", 0.4547, 0.7378, 0.901]], "relaxed_in": "r²SCAN+rVV10", "starting_structure": "a measured one from the Crystallography Open Database"}, "values": {"r²SCAN_gap_without_the_coupling_eV": 1.9, "r²SCAN_gap_with_the_coupling_eV": 1.87, "valence_top_at": "near k = (−0.25, 0.21, 0.38)", "conduction_bottom_at": "zone-boundary point k = (0, 0, 0.5)", "valence_spin_splitting_meV": 0, "valence_spin_splitting_coefficient_α_eV_Å": 0, "conduction_spin_splitting_meV": 0, "conduction_spin_splitting_coefficient_α_eV_Å": 0}, "ground_state": {"method": "r²SCAN+rVV10", "program": "dft", "energy_above_hull_meV_per_atom": 245, "magnetic_order": "none"}, "notes_on_the_results": {"notes": ["Without the coupling, neither edge is a threefold level that lies clear of the other bands, so no split-off energy is given."]}, "run_times": {"this_property": ["r²SCAN single point, 2 runs (56 atoms): 9 s (24 k-points) and 27 s (80 k-points) on 16 vCPUs (AMD EPYC).", "r²SCAN single point with band energies, 2 runs (56 atoms, 24 k-points): 24 s (bands at 85 k-points) and 25 s (bands at 37 k-points) on 16 vCPUs (AMD EPYC).", "r²SCAN+SOC single point with band energies (56 atoms, 24 k-points, with a search for the band edges over many further k-points): 34 s on 16 vCPUs (AMD EPYC).", "Together these used 32 vCPU-minutes."]}}